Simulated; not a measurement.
{"formula": "RbNa2TlI4", "space_group": "P2/m", "property": "spin–orbit splittings at the band edges", "method": {"name": "r²SCAN with spin–orbit coupling", "program": "dft", "known_error": "In our tests on 11 semiconductors with no atom heavier than tellurium, r²SCAN's split-off energies were typically 5% under the measured ones (in Carrier and Wei, arXiv:cond-mat/0403409), while its gaps are usually too narrow, and its spin splittings have had only one test against measurement (Sakano et al., arXiv:1205.3005)."}, "notes": ["The bands, and so the gap, were made self-consistent with spin–orbit coupling, with no atom moved.", "The crystal has an inversion, which with time reversal keeps every level twofold, so no band's spins are split.", "Coordinates of k are in the reciprocal axes of the conventional cell.", "The remaining notes are on the crystal's structure and ground state.", "Without spin–orbit coupling, the gap in r²SCAN+rVV10 of a halide of Tl or Pb is typically about 10% too narrow.", "With spin–orbit coupling a gap in r²SCAN+rVV10 is usually too narrow, so it needn't be nearer the real one than the gap without."], "caution": "Some of these results are doubtful; see the notes after them.", "structure": {"cell": {"a": 8.163, "b": 4.718, "c": 8.474, "beta": 108.74}, "sites": [["Rb", "1a", 0, 0, 0], ["Na", "1f", 0, 0.5, 0.5], ["Na", "1g", 0.5, 0, 0.5], ["Tl", "1e", 0.5, 0.5, 0], ["I", "2m", 0.2454, 0, 0.7207], ["I", "2n", 0.266, 0.5, 0.2829]], "relaxed_in": "r²SCAN+rVV10", "starting_structure": "a calculated one from the Alexandria database"}, "values": {"r²SCAN_gap_without_the_coupling_eV": 3.55, "r²SCAN_gap_with_the_coupling_eV": 3.15, "valence_top_at": "zone-boundary point k = (0, 0, 0.5)", "conduction_bottom_at": "zone-boundary point k = (0.5, 0.5, −0.5)", "valence_spin_splitting_meV": 0, "valence_spin_splitting_coefficient_α_eV_Å": 0, "conduction_spin_splitting_meV": 0, "conduction_spin_splitting_coefficient_α_eV_Å": 0}, "ground_state": {"method": "r²SCAN+rVV10", "program": "dft", "energy_above_hull_meV_per_atom": 19, "magnetic_order": "none"}, "notes_on_the_results": {"notes": ["Without the coupling, the conduction edge at the zone-boundary point k = (0.5, 0.5, −0.5) has three levels within 1.38 eV. With it, the second pair of levels there lies 799 meV higher than the first, and the third 1.68 eV higher. The closest fit to one threefold level has a split-off energy of 801 meV. That doesn't count as a value, since levels so far apart may be unrelated, and fit by chance.", "Without the coupling, the valence edge isn't a threefold level that lies clear of the other bands, so it gets no split-off energy."]}, "run_times": {"this_property": ["r²SCAN single point, 2 runs (8 atoms): 11 s (32 k-points) and 12 s (120 k-points) on 4 vCPUs (Intel Xeon).", "r²SCAN single point with band energies (8 atoms, 32 k-points, bands at 90 k-points): 10 s on 16 vCPUs (Intel Xeon).", "r²SCAN single point with band energies (8 atoms, 32 k-points, bands at 64 k-points): 18 s on 4 vCPUs (Intel Xeon).", "r²SCAN+SOC single point with band energies (8 atoms, 32 k-points, with a search for the band edges over many further k-points): 17 s on 16 vCPUs (Intel Xeon).", "Together these used 9.9 vCPU-minutes."]}}